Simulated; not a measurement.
{"formula": "C12H14Cl6N2Pu", "space_group": "P-1", "property": "Bader charges", "method": {"name": "r²SCAN+rVV10, with Bader's analysis of the density", "program": "our DFT code", "known_error": "In our tests on over 100 crystals, our DFT code's and VASP's mean charges of an element differed by 0.01 e in the median, and by about 0.3 e at most, in perchlorates, where our DFT code's match a calculation with all the electrons."}, "notes": ["Sites are numbered by element in the order of the structure's list, and are given only where an element's atoms differ by 0.05 e or more.", "A Bader charge is not an oxidation state: in a salt it's usually smaller, and in an alloy it also counts how the atoms share the space.", "Our own script averages the atoms' charges, and gives any maximum of the density on a bond between two like atoms of a non-metal or metalloid to those atoms.", "The values leave out spin–orbit coupling.", "The remaining notes are on the crystal's structure and ground state.", "A partly filled 5f shell has several states in r²SCAN, and a calculation can end in one that is up to 0.1 eV per atom above the lowest, with another gap and another ranking of the magnetic orders.", "r²SCAN puts the filled 5f levels of plutonium too high and the empty ones too low, so the real gap may be much wider than r²SCAN's.", "With spin–orbit coupling a gap in r²SCAN+rVV10 is usually too narrow, so it needn't be nearer the real one than the gap without.", "r²SCAN+rVV10 can choose the wrong magnetic order, or give one to a crystal that really has none."], "caution": "The crystal's structure or ground state is in some doubt; see the notes after the results.", "values": {"mean_charges_e": {"N": -1.36, "H": 0.17, "Pu": 2.26, "C": 0.17, "Cl": -0.66}, "charges_of_unlike_sites_e": {"H1": 0.11, "H2": 0.15, "H3": 0.16, "H4": 0.13, "H5": 0.12, "H6": 0.5, "H7": 0.05, "H8": 0.13, "H9": 0.06, "H10": 0.16, "H11": 0.17, "H12": 0.5, "H13": 0.06, "H14": 0.06, "C1": 0.01, "C2": 0.47, "C3": 0.0, "C4": 0.03, "C5": 0.49, "C6": 0.0, "C7": -0.01, "C8": 0.03, "C9": 0.47, "C10": 0.47, "C11": 0.02, "C12": 0.02}, "mean_basin_volumes_Å3": {"N": 13.9, "H": 5.5, "Pu": 17.9, "C": 10.2, "Cl": 33.1}}, "structure": {"cell": {"a": 8.005, "b": 9.026, "c": 13.029, "alpha": 75.3, "beta": 88.85, "gamma": 81.38}, "sites": [["N", "2i", 0.1129, 0.2382, 0.0172], ["N", "2i", 0.2084, 0.2604, 0.5244], ["H", "2i", 0.0384, 0.4285, 0.7092], ["H", "2i", 0.0822, 0.6297, 0.925], ["H", "2i", 0.1026, 0.1372, 0.4361], ["H", "2i", 0.1064, 0.0512, 0.8286], ["H", "2i", 0.174, 0.8422, 0.4695], ["H", "2i", 0.1955, 0.2555, 0.0707], ["H", "2i", 0.1945, 0.9454, 0.2189], ["H", "2i", 0.293, 0.6612, 0.0545], ["H", "2i", 0.2764, 0.5916, 0.2888], ["H", "2i", 0.3068, 0.3922, 0.6101], ["H", "2i", 0.3026, 0.1042, 0.9575], ["H", "2i", 0.3211, 0.2492, 0.4864], ["H", "2i", 0.3509, 0.7205, 0.3532], ["H", "2i", 0.358, 0.8315, 0.1675], ["Pu", "2i", 0.4617, 0.7477, 0.7466], ["C", "2i", 0.0477, 0.3603, 0.6512], ["C", "2i", 0.0491, 0.6955, 0.9831], ["C", "2i", 0.0596, 0.1248, 0.8801], ["C", "2i", 0.0702, 0.7904, 0.4487], ["C", "2i", 0.0799, 0.1963, 0.4987], ["C", "2i", 0.0883, 0.7099, 0.3696], ["C", "2i", 0.1103, 0.8085, 0.1238], ["C", "2i", 0.1629, 0.7157, 0.0543], ["C", "2i", 0.1699, 0.1511, 0.9508], ["C", "2i", 0.1964, 0.3424, 0.5977], ["C", "2i", 0.2319, 0.8329, 0.2013], ["C", "2i", 0.2464, 0.7039, 0.307], ["Cl", "2i", 0.1463, 0.8625, 0.7101], ["Cl", "2i", 0.2141, 0.3548, 0.2182], ["Cl", "2i", 0.3739, 0.4882, 0.856], ["Cl", "2i", 0.4365, 0.007, 0.3705], ["Cl", "2i", 0.455, 0.6365, 0.5802], ["Cl", "2i", 0.4797, 0.8661, 0.9073]], "relaxed_in": "r²SCAN+rVV10", "starting_structure": "a measured one from the Crystallography Open Database"}, "ground_state": {"method": "r²SCAN+rVV10", "program": "our DFT code", "energy_above_hull_meV_per_atom": 133, "magnetic_order": "ferromagnetic", "kind_of_order_is_decided_in_this_method": false}, "notes_on_the_results": {"notes": ["The remaining notes are on the crystal's structure and ground state.", "The ground state's moments on plutonium are the spins alone, without the orbital moments that spin–orbit coupling brings. The real moments on plutonium, and their order, may be quite different, or they may vanish.", "The magnetic order is undecided, since the lowest states are too close to rank with confidence."]}, "run_times": {"this_property": ["Our DFT code, r²SCAN+rVV10 single point with Bader charges (70 atoms, 60 k-points, spin-polarised): 7.2 min on 16 vCPUs (Intel Xeon)."]}}